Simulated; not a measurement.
{"formula": "RbNiIrCl6", "space_group": "P312", "property": "magnetic ordering temperature, exchange couplings and magnons", "method": {"name": "r²SCAN+U+rVV10 (U = 2.4 eV on Ni) fit to collinear orders' energies, with a classical Monte Carlo", "program": "The DFT code and UppASD 6.0.2", "known_error": "On oxides and fluorides with a U it was mostly too low, and came within a quarter of the measured ordering temperature for 7 of 9 in our first test but only 1 of 11 in a second, where it gave 0.1 to 2 times the measured one, and it was far too high for a ferromagnetic iodide."}, "notes": ["These values belong to the calculated collinear order, which may well not be the real one, and another order would have others.", "The couplings are from the energies of collinear orders, with the relaxed crystal held. 10 runs were made, in cells of up to 36 atoms. The k-meshes have 12 to 32 points.", "The model leaves out anisotropy, which can hold a collinear order against a small gain.", "The Curie–Weiss temperature is much rougher than an ordering temperature, and can have the wrong sign where couplings compete.", "A coupling's neighbours are the number of such pairs that an atom of its first site has, on average.", "With the same couplings, quantum spins S would have mean-field and Curie–Weiss temperatures (S + 1)/S times as large as these classical ones.", "With a U the couplings and magnons may still be too strong. Classical spins order too low, which can hide that in the temperature.", "The values leave out spin–orbit coupling.", "The remaining notes are on the crystal's structure and ground state.", "In our tests on five chlorides and bromides, the gap in r²SCAN with a U was up to 1.5 eV too narrow.", "With spin–orbit coupling a gap in r²SCAN+U+rVV10 is usually too narrow, so it needn't be nearer the real one than the gap without.", "r²SCAN+U+rVV10 can choose the wrong magnetic order, or give one to a crystal that really has none."], "caution": "The crystal's structure or ground state is in some doubt; see the notes after the results.", "structure": {"cell": {"a": 6.133, "c": 7.384}, "sites": [["Rb", "1a", 0, 0, 0], ["Ni", "1d", "1/3", "2/3", 0.5], ["Ir", "1f", "2/3", "1/3", 0.5], ["Cl", "6l", 0.363, 0.0072, 0.6805]], "relaxed_in": "r²SCAN+U+rVV10 (U = 2.4 eV on Ni)", "starting_structure": "a calculated one from the Alexandria database"}, "values": {"curie_temperature_K": null, "mean_field_temperature_K": null, "curie_weiss_temperature_K": 0.48, "model_keeps_the_order": false, "magnon_bandwidth_meV": null, "mean_spins_with_what_they_induce_μB": {"Ni": 2.0}, "chief_couplings": [{"pair": "Ni–Ni", "distance_Å": 6.13, "neighbours": 6, "J_meV": 0.02}, {"pair": "Ni–Ni", "distance_Å": 7.38, "neighbours": 2, "J_meV": -0.01}]}, "ground_state": {"method": "r²SCAN+U+rVV10", "program": "dft", "energy_above_hull_meV_per_atom": 34, "magnetic_order": "ferromagnetic", "kind_of_order_is_decided_in_this_method": false}, "notes_on_the_results": {"notes": ["They are fitted to E = −Σ J e·e over pairs of unit vectors, so a positive J favours parallel spins. There are 2 couplings, out to 7.4 Å, which take in those of longer bonds. The fit misses the energies by 0.01 meV per spin, where those energies span 0.10 meV per spin.", "All of one atom's couplings add up to: Ni +0.12 meV.", "Cooled in UppASD, the model ends in another collinear order, 0.01 meV per spin below this order. That gain is 17.3% of the cooled state's energy. In that state the Ni–Ni pairs at 7.38 Å that are parallel in this order have a mean cosine of −1.00.", "In a classical Monte Carlo (UppASD) the cooled state orders at 0.40 K, against 0.58 K in mean field. Since that state isn't the collinear order that was calculated, neither of its temperatures is given as a value.", "The remaining notes are on the crystal's structure and ground state.", "The magnetic order is undecided, since the lowest states are too close to rank with confidence."]}, "run_times": {"this_property": ["r²SCAN+U+rVV10 single point, 8 runs (spin-polarised): from 6 s (18 atoms, 24 k-points) to 46 s (36 atoms, 12 k-points) on 16 vCPUs, summing to 3.0 min.", "r²SCAN+U+rVV10 single point, 2 runs (18 atoms, 32 k-points, spin-polarised): 37 to 40 s each on 4 vCPUs (Intel Xeon).", "UppASD, classical Heisenberg Monte Carlo temperature scan with the model's ground state (1 spin and 4 couplings per cell, supercells of some thousands of spins): 19 s on 16 vCPUs (Intel Xeon).", "Together these used 58 vCPU-minutes."]}}